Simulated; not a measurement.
{"film": "amorphous In–Ga oxide (In:Ga = 1:2)", "defect": "none", "method": "Plane-wave PAW DFT in VASP 6.6.1, with the potentials In_d, Ga_d_GW, Zn, O and H, at 450 eV, in a periodic amorphous cell of about 72 metal atoms, made self-consistent at the one k-point (¼, ¼, ¼). Each run begins with a rough one in PBEsol, which in a charged cell gives a BRMIX warning, as it starts from neutral atoms. Every run is a single point at a structure that r²SCAN relaxed in our DFT code, in a cell that a learned potential had quenched. r²SCAN and LAK are meta-GGAs, and HSE06 is a screened hybrid. A shift is a core electron's binding energy, as XPS sees it, less its element's mean in the perfect cell. An initial-state shift has no hole, and is that of the depth of r²SCAN's 1s level, for the metals too. A shift with the hole comes from the cost in total energy of taking an electron from one atom's O 1s, In 3d, Ga 2p or Zn 2p shell and out of the cell, while the valence electrons relax, without spin, and the atoms and the other core electrons are held. That cost less the 1s level's depth is set against its mean over eight O, or two atoms of that metal, drawn at random from the perfect cell, and the difference is added to the initial-state shift. So a cell's drawn atoms of one element have the same mean shift in every method, and the methods' agreement on the metals is partly by construction. The crystals were relaxed in r²SCAN in VASP, and then run likewise. In, Ga and Zn count as bonded to O within 2.65, 2.35 and 2.5 Å, and to H within 2.45, 2.2 and 2.25, and H to O within 1.3.", "film's_making": "The film is modelled by 8 cubic, periodic and stoichiometric cells of 180 atoms, with no surface and no hydrogen of their own. A learned potential cooled each from a melt, at 10 K/ps from 1,900 to 700 K, at no pressure. r²SCAN relaxed the cells to zero pressure, though a cube keeps a shear stress of about 1 GPa, and aged them: it put a vacancy (neutral, and +2) or a proton at each O, or a hydride beside each metal atom, relaxed, undid that and relaxed again, and kept any form that was over 0.04 eV lower with no O–O or metal–metal bond. A wider search can still find lower ones. A sputtered or ALD film isn't made so, and its structure may differ.", "known_errors": "An initial-state shift can have the wrong sign beside a defect: in our first 450 or so defects, r²SCAN's hole added 0.4 to 1.0 eV at a hydroxyl, and took 0.3 to 1.0 eV from a metal with trapped electrons, 0.2 ± 0.1 from a hydride's metal and 0.1 ± 0.2 from an O beside a vacancy. Beside a charged defect that was alone, with no free carriers, the shifts would be roughly 0.2 eV higher for each positive charge and lower for each negative one, which can be 100% of them, and that isn't added. The few drawn atoms leave the zero of the shifts with a hole unsure by about 0.04 eV, or 8% of a shift of 0.5 eV. In five defects' cells, a cutoff of 600 eV or four k-points moved r²SCAN's shifts by at most 0.01 eV, or 2% of their mean size. Between gases, such shifts were within about 5% of those of PySCF with all electrons, though each metal had only two or three gases. No larger cell was tried, and no second code has repeated a film.", "lab_check": "Against hydroxyls' measured O 1s shifts in eight crystalline hydroxides and oxyhydroxides, r²SCAN's were 14% (0.16 eV) off on average, mostly too small, which passes our bar of 25%. LAK's and HSE06's were 12% off. In amorphous InGaZnO₄, ZnGa₂O₄ and ZnAl₂O₄, seven separations of O 1s from a metal's line, less the same in that metal's own oxide, were 92% (0.23 eV) off in r²SCAN, which misses that bar, though the sources themselves scatter by 0.1 to 0.3 eV. The shifts of metal–metal bonds in GaSe and InSe had the right sign and were 33% too small, but are too few for a test. No shift at a vacancy or a hydride was checked.", "series": "XPS shifts: perfect cells of amorphous In–Ga oxide (In:Ga = 1:2)", "cell": {"name": "cell 6", "atoms": "In24 Ga48 O108", "side_Å": 13.07, "film's_density_g/cm³": 5.82}, "atoms": [{"line": "In 3d of atom 0", "neighbours": "O at 2.05, 2.11, 2.17, 2.17 and 2.24 Å; nearest metal Ga at 3.13 Å", "initial-state_shift_in_r²SCAN_eV": 0.24, "shift_with_the_hole_eV": {"r²SCAN": 0.2, "LAK": 0.21, "HSE06": 0.22}}, {"line": "In 3d of atom 20", "neighbours": "O at 2.09, 2.11, 2.16, 2.20, 2.22 and 2.26 Å; nearest metal Ga at 3.07 Å", "initial-state_shift_in_r²SCAN_eV": -0.06, "shift_with_the_hole_eV": {"r²SCAN": -0.03, "LAK": -0.03, "HSE06": -0.04}}, {"line": "Ga 2p of atom 52", "neighbours": "O at 1.83, 1.83, 1.87, 1.97 and 2.32 Å; nearest metal Ga at 2.93 Å", "initial-state_shift_in_r²SCAN_eV": 0.11, "shift_with_the_hole_eV": {"r²SCAN": 0.11, "LAK": 0.11, "HSE06": 0.12}}, {"line": "Ga 2p of atom 62", "neighbours": "O at 1.89, 1.91, 1.92, 1.98 and 1.99 Å; nearest metal Ga at 2.94 Å", "initial-state_shift_in_r²SCAN_eV": -0.53, "shift_with_the_hole_eV": {"r²SCAN": -0.53, "LAK": -0.53, "HSE06": -0.54}}, {"line": "O 1s of atom 80", "neighbours_(and_how_many_O_each_metal_has)": "Ga at 1.82 Å (4 O), In at 2.06 Å (5 O), In at 2.12 Å (6 O)", "initial-state_shift_in_r²SCAN_eV": -0.13, "shift_with_the_hole_eV": {"r²SCAN": -0.2, "LAK": -0.18, "HSE06": -0.19}}, {"line": "O 1s of atom 97", "neighbours_(and_how_many_O_each_metal_has)": "Ga at 1.83 Å (4 O), Ga at 1.93 Å (4 O), Ga at 1.94 Å (5 O)", "initial-state_shift_in_r²SCAN_eV": 0.61, "shift_with_the_hole_eV": {"r²SCAN": 0.65, "LAK": 0.66, "HSE06": 0.66}}, {"line": "O 1s of atom 105", "neighbours_(and_how_many_O_each_metal_has)": "Ga at 1.80 Å (4 O), Ga at 1.85 Å (4 O), In at 2.39 Å (6 O)", "initial-state_shift_in_r²SCAN_eV": 0.16, "shift_with_the_hole_eV": {"r²SCAN": 0.13, "LAK": 0.15, "HSE06": 0.13}}, {"line": "O 1s of atom 110", "neighbours_(and_how_many_O_each_metal_has)": "Ga at 1.82 Å (4 O), In at 2.12 Å (6 O), In at 2.15 Å (6 O)", "initial-state_shift_in_r²SCAN_eV": -0.61, "shift_with_the_hole_eV": {"r²SCAN": -0.73, "LAK": -0.75, "HSE06": -0.74}}, {"line": "O 1s of atom 135", "neighbours_(and_how_many_O_each_metal_has)": "Ga at 1.85 Å (4 O), Ga at 1.92 Å (4 O), Ga at 1.94 Å (5 O)", "initial-state_shift_in_r²SCAN_eV": 0.27, "shift_with_the_hole_eV": {"r²SCAN": 0.28, "LAK": 0.28, "HSE06": 0.29}}, {"line": "O 1s of atom 136", "neighbours_(and_how_many_O_each_metal_has)": "Ga at 1.81 Å (4 O), Ga at 1.87 Å (4 O), In at 2.20 Å (6 O)", "initial-state_shift_in_r²SCAN_eV": 0.09, "shift_with_the_hole_eV": {"r²SCAN": 0.16, "LAK": 0.17, "HSE06": 0.16}}, {"line": "O 1s of atom 169", "neighbours_(and_how_many_O_each_metal_has)": "Ga at 1.84 Å (4 O), Ga at 1.87 Å (5 O), Ga at 1.89 Å (6 O)", "initial-state_shift_in_r²SCAN_eV": -0.58, "shift_with_the_hole_eV": {"r²SCAN": -0.47, "LAK": -0.51, "HSE06": -0.48}}, {"line": "O 1s of atom 174", "neighbours_(and_how_many_O_each_metal_has)": "Ga at 1.81 Å (4 O), Ga at 1.88 Å (5 O), In at 2.14 Å (6 O)", "initial-state_shift_in_r²SCAN_eV": -0.36, "shift_with_the_hole_eV": {"r²SCAN": -0.37, "LAK": -0.38, "HSE06": -0.38}}], "initial-state_shifts_of_all_its_atoms_in_r²SCAN_eV": {"In": {"atoms": 24, "standard_deviation": 0.3, "least": -0.59, "most": 0.63, "mean_by_neighbours,_where_three_or_more_have_them": {"the 9 with 5 O": 0.21, "the 14 with 6 O": -0.13}}, "Ga": {"atoms": 48, "standard_deviation": 0.24, "least": -0.53, "most": 0.56, "mean_by_neighbours,_where_three_or_more_have_them": {"the 33 with 4 O": 0.04, "the 14 with 5 O": -0.07}}, "O": {"atoms": 108, "standard_deviation": 0.37, "least": -0.87, "most": 0.96, "mean_by_neighbours,_where_three_or_more_have_them": {"the 18 with Ga3": 0.22, "the 18 with In2Ga": -0.22, "the 12 with In2Ga2": 0.12, "the 3 with In3": -0.18, "the 3 with In3Ga": 0.1, "the 45 with InGa2": -0.03, "the 5 with InGa3": 0.29}}}, "mean_binding_energy_of_O_1s_less_a_metal_line's,_less_the_same_in_its_crystalline_oxide_eV": {"In 3d, against In₂O₃": {"r²SCAN": 0.31, "LAK": 0.32, "HSE06": 0.3}, "Ga 2p, against β-Ga₂O₃": {"r²SCAN": -0.18, "LAK": -0.16, "HSE06": -0.16}}, "mean_seconds_for_one_hole_on_16_vCPUs,_with_the_last_two_starting_from_r²SCAN's_orbitals": {"the start in PBEsol": 284, "r²SCAN": 465, "LAK": 592, "HSE06": 2846}, "run_times": ["r²SCAN ground state, with core levels and field gradients, in VASP (180 atoms): 742 s on 16 vCPUs (Intel Xeon).", "single points with a core hole in r²SCAN, then LAK, then HSE06, in VASP, 12 runs (180 atoms): 3,328 to 5,393 s each on 16 vCPUs (AMD EPYC, Intel Xeon).", "LAK ground state, with core levels and field gradients, in VASP (180 atoms): 842 s on 16 vCPUs (Intel Xeon).", "HSE06 ground state, with core levels and field gradients, in VASP (180 atoms): 3,120 s on 16 vCPUs (Intel Xeon)."]}